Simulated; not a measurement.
{"formula": "LiBeP", "space_group": "P4/nmm", "property": "point defect", "of": {"defect": "P vacancy"}, "method": {"name": "DD-RSH-CAM supercell at one k-point, with the atoms held where r²SCAN left them after a search in PBEsol, and corrected for its size", "program": "VASP 6.6.1, with our DFT code for the band gap and the permittivities, and pydefect 0.10.1 for the correction", "known_error": "Seven anion vacancies' levels were 0.2 eV from measured ones on average."}, "notes": ["Charges from +3 to −1 were calculated, in a supercell of 60 atoms whose images lie 10.1 Å apart. There, at one mean-value k-point, away from Γ, VASP relaxed 14 defect structures with PBEsol, and then, with r²SCAN, the best at each charge that the defect held. A relaxation stops, often at its first step in the second functional, once it is predicted to gain under 4 meV more in the first or 8 meV in the second, and that gain is counted. One that runs out of steps may have up to 50 meV left. The size correction (after Kumagai and Oba) uses a static permittivity of 10.9 to 16.4 by axis.", "VASP then ran DD-RSH-CAM on four of the defect's structures and on the perfect cell, with the atoms held. Those are the states that were stable in r²SCAN or might become so, and the hybrid hasn't tested any other charge. The valence-band top is the perfect cell's highest level, moved by r²SCAN's step from its k-point to the true top, and the gap of 1.9 eV is DD-RSH-CAM's by our DFT code. DD-RSH-CAM's share of exact exchange falls from 100% at short range to 13% at long range, which is the inverse of the crystal's electronic permittivity, and is half way between at 0.4 Å.", "The remaining notes are on the crystal's structure and ground state.", "The gap in r²SCAN is typically 20 to 30% too narrow, by our tests."], "caution": "Some of these results are doubtful; see the notes after them.", "values": {"stable_charges": null, "transition_levels": null}, "structure": {"origin_choice": 2, "cell": {"a": 3.608, "c": 6.003}, "sites": [["Li", "2c", 0.25, 0.25, 0.3535], ["Be", "2a", 0.75, 0.25, 0], ["P", "2c", 0.25, 0.25, 0.783]], "relaxed_in": "r²SCAN", "starting_structure": "a measured one from the Crystallography Open Database"}, "ground_state": {"method": "r²SCAN", "program": "our DFT code", "energy_above_hull_meV_per_atom": 0, "magnetic_order": "none"}, "notes_on_the_results": {"notes": ["Its levels in DD-RSH-CAM aren't settled, since at a charge of 0 a carrier has a wide orbital, which in so small a cell gains up to 0.3 eV too much by exchange with itself.", "Counting from the valence-band top, the study from r²SCAN's energies, in HSE06's gap of 1.8 eV, has (+1/0) at 1.73 eV. That puts (+1/0) 0.04 eV below HSE06's conduction-band bottom.", "These further numbers aren't settled. By DD-RSH-CAM's own states, at +2, +1, 0 and −1, (+1/0) lies 0.12 eV below the conduction-band bottom. The energy of so spread an electron depends on the cell. At its one k-point, the perfect crystal's lowest empty level lies 0.63 eV above the conduction-band bottom, and the electron gains up to 0.27 eV by exchange with itself."]}, "run_times": {"this_property": ["Our DFT code, r²SCAN DFPT permittivity and Born charges with their ground state (6 atoms, 192 k-points, 1,152-point k-mesh for the density and further k-points of its own for the field's response): 75 s on 4 vCPUs (AMD EPYC 7R43).", "Our DFT code, RPA@r²SCAN dielectric matrix at one q-point with its ground state (6 atoms, 8 k-points, 702 empty bands, 150 eV screening cutoff): 10 s on 4 vCPUs (Intel Xeon).", "Our DFT code, DD-RSH-CAM single point (6 atoms, 128 k-points): 13 s on 16 vCPUs (Intel Xeon).", "Our DFT code, DD-RSH-CAM's screened stand-in single point with band energies (6 atoms, 128 k-points, bands at 3 k-points): 25 s on 16 vCPUs (Intel Xeon).", "Our DFT code, r²SCAN single point (6 atoms, 128 k-points): 7 s on 4 vCPUs (Intel Xeon Platinum 8259CL).", "Our DFT code, HSE06 single point with band energies (6 atoms, 128 k-points, bands at 3 k-points): 17 s on 16 vCPUs (AMD EPYC).", "Our DFT code, r²SCAN single point with band energies (6 atoms, 216 k-points, bands at 4 k-points): 5 s on 4 vCPUs (AMD EPYC).", "Our DFT code, r²SCAN DFPT Γ-point phonons, permittivity and Born charges with their ground state (6 atoms, 192 k-points, 600-point k-mesh for the density and further k-points of its own for the field's response): 35 s on 4 vCPUs (AMD EPYC).", "pydefect, finite-size charge corrections, 19 runs: 2 to 3 s each on 4 vCPUs (AMD EPYC), summing to 46 s.", "Its runs, timed or not, include those on the perfect crystal, and the semilocal search for the defect's structures."]}}